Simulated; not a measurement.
{"formula": "Sc2Ti2O7", "space_group": "C2/m", "property": "Seebeck coefficient against doping and temperature", "of": {"carriers": "holes"}, "method": {"name": "Boltzmann equation at a constant relaxation time, on HSE06's bands with spin–orbit coupling, as our own script fitted them to its levels and r²SCAN's", "program": "The DFT code and BoltzTraP2 26.3.1"}, "notes": ["BoltzTraP2 interpolated the bands from 320 k-points that symmetry leaves distinct, and misses further points near the edges by about 1 meV.", "Each mass is that of one parabolic band with as many holes and the same conductivity or Seebeck coefficient.", "The values without an axis are for grains of all orientations side by side. In so low a symmetry the axes are the conductivity's principal ones, which are found anew at each doping and temperature.", "While one sign of carrier conducts, the coefficient depends on how the relaxation time changes with energy, and not on its length. The second set of values has scattering in proportion to the density of states, which in doped crystals missed measurements by more, nearly always falling short, and sometimes had the wrong sign.", "Doping only moves the Fermi level in the static crystal's bands, which is crude at 10²¹ per cm³. Phonon drag and polarons are left out, and whether the crystal can be so doped or so heated isn't calculated.", "The remaining notes are on the crystal's structure and ground state.", "In a wide-gap oxide of Ti, V, Nb, Ta, Mo or W, the gap in r²SCAN is typically 0 to 15% below the measured edge of absorption, by our tests."], "caution": "Some of these results are doubtful; see the notes after them.", "values": {"net_doping_per_cm3": [1e+18, 1e+19, 1e+20, 1e+21], "seebeck_coefficient_microvolt_per_K": {"300 K": [693, 495, 301, 131], "600 K": [788, 590, 393, 202], "900 K": [841, 642, 444, 250]}, "seebeck_coefficient_with_scattering_by_density_of_states_microvolt_per_K": {"300 K": [598, 401, 214, 63], "600 K": [712, 514, 317, 132], "900 K": [775, 577, 379, 187]}, "seebeck_coefficient_by_axis_microvolt_per_K": {"best conducting": {"300 K": [695, 497, 303, 129], "600 K": [783, 585, 387, 195], "900 K": [830, 632, 434, 238]}, "second": {"300 K": [693, 496, 304, 146], "600 K": [807, 609, 412, 223], "900 K": [865, 667, 469, 275]}, "third": {"300 K": [680, 483, 288, 122], "600 K": [792, 593, 396, 211], "900 K": [860, 662, 464, 272]}}, "conductivity_over_relaxation_time_1e18_per_ohm_m_s": {"300 K": [0.016, 0.16, 1.6, 14], "600 K": [0.011, 0.11, 1.1, 9.6], "900 K": [0.0076, 0.076, 0.75, 7.0]}, "conductivity_over_relaxation_time_by_axis_1e18_per_ohm_m_s": {"best conducting": {"300 K": [0.035, 0.35, 3.5, 31], "600 K": [0.023, 0.23, 2.3, 20], "900 K": [0.015, 0.15, 1.5, 14]}, "second": {"300 K": [0.0077, 0.077, 0.75, 6.7], "600 K": [0.0056, 0.056, 0.55, 5.1], "900 K": [0.0043, 0.043, 0.43, 4.1]}, "third": {"300 K": [0.0064, 0.064, 0.62, 5.0], "600 K": [0.004, 0.04, 0.4, 3.5], "900 K": [0.003, 0.03, 0.29, 2.8]}}, "fermi_level_below_the_valence_band_top_eV": {"300 K": [-0.13, -0.08, -0.01, 0.07], "600 K": [-0.35, -0.23, -0.11, 0.02], "900 K": [-0.59, -0.41, -0.23, -0.05]}, "conductivity_mass_in_electron_masses": {"300 K": [1.7, 1.7, 1.8, 2.0], "600 K": [2.6, 2.6, 2.6, 2.9], "900 K": [3.7, 3.7, 3.8, 4.0]}, "seebeck_mass_in_electron_masses": {"300 K": [4.7, 4.7, 4.8, 5.1], "600 K": [4.9, 4.9, 4.9, 4.9], "900 K": [4.9, 4.9, 4.9, 4.9]}, "highest_power_factor_over_relaxation_time_1e10_W_per_m_K2_s": {"300 K": 25, "600 K": 39, "900 K": 43}, "doping_at_that_power_factor_per_cm3": {"300 K": 8e+20, "600 K": 1e+21, "900 K": 1e+21}, "seebeck_coefficient_at_that_power_factor_microvolt_per_K": {"300 K": 148, "600 K": 202, "900 K": 250}, "gap_of_these_bands_eV": 5.43}, "structure": {"cell": {"a": 6.364, "b": 8.892, "c": 5.171, "beta": 100.38}, "sites": [["Sc", "4g", 0, 0.3126, 0], ["Ti", "4i", 0.2542, 0, 0.395], ["O", "2c", 0, 0, 0.5], ["O", "4i", 0.4318, 0, 0.7315], ["O", "8j", 0.2288, 0.1724, 0.1996]], "relaxed_in": "r²SCAN", "starting_structure": "a calculated one from the Materials Project"}, "ground_state": {"method": "r²SCAN", "program": "dft", "energy_above_hull_meV_per_atom": 10, "magnetic_order": "none"}, "notes_on_the_results": {"notes": ["The bands are r²SCAN's, corrected by a fit to HSE06's own levels at 53 k-points. Near the edges the fit misses a point that is left out of it by about 4 meV, on average.", "The bands have a gap of 5.43 eV, against a gap of 4.19 eV in r²SCAN with spin–orbit coupling.", "Within 0.3 eV of their top, the valence bands have maxima at the zone-boundary point k = (0, 1, 0.5) (one valley), at the zone-boundary point k = (0.5, 0.5, −0.5) (2 valleys, 0.01 eV lower), at the zone-boundary point k = (0, 1, 0) (one valley, 0.11 eV lower), at a point near k = (0.38, 0.01, −0.04) (2 valleys, 0.12 eV lower) and further off at other points. Here k is in the reciprocal axes of the conventional cell. Valleys with a barrier of under 15 meV between them count as one.", "The highest power factor is sought among the dopings of 10¹⁷ to 10²¹ per cm³ that give the coefficient the carriers' own sign, and leave the Fermi level within 0.5 eV of the gap. At 600 and 900 K it is still rising at one of those limits."], "on_the_method": {"known_error": "In our only tests with gaps over 1 eV in r²SCAN, on three oxides and TiCoSb, whose gaps reach 2.2 eV, it fell short of all 14 measured coefficients, typically by a third."}}, "run_times": {"this_property": ["r²SCAN+SOC single point with band energies, 7 runs (11 atoms, 75 k-points): from 7 s (bands at 5 k-points) to 27 s (bands at 129 k-points) on 16 vCPUs, summing to 98 s.", "Gaussian-process model of a hybrid's correction to the bands, 3 runs: 2 to 4 s each on 4 vCPUs (AMD EPYC), summing to 9 s.", "HSE06+SOC single point with band energies, 2 runs (11 atoms, 30 k-points, light settings): 88 s (bands at 18 k-points) and 91 s (bands at 23 k-points) on 16 vCPUs (AMD EPYC).", "BoltzTraP2, band interpolation and Boltzmann transport (11 atoms, 13 bands, 320 irreducible k-points): 9 s on 4 vCPUs (AMD EPYC).", "BoltzTraP2, band interpolation and search for valleys (11 atoms, 13 bands, 320 irreducible k-points): 6 s on 4 vCPUs (AMD EPYC).", "Together these used 75 vCPU-minutes."]}}